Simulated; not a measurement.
{"formula": "CaMg2SbN", "space_group": "P4/mmm", "property": "orbital make-up of the electronic states", "method": {"name": "r²SCAN, with Löwdin's projections of the states", "program": "our DFT code", "known_error": "In our tests on 61 crystals, our DFT code and VASP agreed within 0.05 eV on a centre and 1 point on a share nine times in ten, but another choice of orbitals often changes a share by 10 to 60% of itself, and typically moves a centre by 0.1 eV, or by 0.3 for an early metal's d and 0.7 for a metal's p."}, "notes": ["Our DFT code projects the states on free atoms' orbitals, made orthogonal by Löwdin's method, and our own script averages over energy, so counts and shares are approximate.", "A shell's centre is the mean energy of the middle 80% of its filled states, over all its element's atoms, and its marks are the means around their 10% and 90% points. Its count includes its share of the bonds, so a formally empty shell has one too.", "What a shell has below the lowest energy that is counted, as in the 2s bands of N, O and F, is left out, so its count can be short.", "Energies are from the valence-band top, and states are counted down to −12 eV, or −17 for Sb 5s. A shell may have gaps between its marks, so its centre is a mean and needn't be a level. Weight in a distant band can pull a mark far out, and the centre too.", "The shares of the highest filled and the lowest empty state are means over any states that are degenerate with them. Those within 0.3 eV can differ, since a flatter band nearby can outweigh that state.", "The empty d shell of Ca is projected on for the shares, and not for the counts.", "The d shell of Ca is wide enough to take in part of the neighbours' states, so its weight in the filled states can be too high.", "These states are calculated without spin–orbit coupling, which would split Sb 5p, and could mix or swap the make-up of the band edges.", "The remaining notes are on the crystal's structure and ground state.", "The ground state's two gaps alone don't show whether spin–orbit coupling has inverted the bands.", "With spin–orbit coupling a gap in r²SCAN is usually too narrow, unless the bands are inverted, so it needn't be nearer the real one than the gap without."], "caution": "Some of these results are doubtful; see the notes after them.", "values": {"filled_shells": {"Sb 5s": {"electrons_per_atom": 1.8, "centre_eV": -9.2, "lower_mark_eV": -9.5, "upper_mark_eV": -6.9}, "Sb 5p": {"electrons_per_atom": 4.9, "centre_eV": -2.19, "lower_mark_eV": -4.3, "upper_mark_eV": -0.9}, "N 2p": {"electrons_per_atom": 5.0, "centre_eV": -2.64, "lower_mark_eV": -4.3, "upper_mark_eV": -1.2}}, "shares_within_0.3_eV_of_the_valence_band_top_percent": {"Sb 5p": 66, "N 2p": 27, "Ca 3d": 4, "the rest": 3}, "shares_within_0.3_eV_of_the_conduction_band_bottom_percent": {"Ca 3d": 45, "Sb 5p": 4, "Sb 5s": 3, "N 2p": 1, "the rest": 47}, "shares_of_the_highest_filled_state_percent": {"Sb 5p": 79, "N 2p": 19, "the rest": 2}, "shares_of_the_lowest_empty_state_percent": {"Ca 3d": 66, "the rest": 34}}, "structure": {"cell": {"a": 4.39, "c": 4.815}, "sites": [["Ca", "1a", 0, 0, 0], ["Mg", "2e", 0, 0.5, 0.5], ["Sb", "1c", 0.5, 0.5, 0], ["N", "1b", 0, 0, 0.5]], "relaxed_in": "r²SCAN", "starting_structure": "a calculated one from the Alexandria database"}, "ground_state": {"method": "r²SCAN", "program": "our DFT code", "energy_above_hull_meV_per_atom": 85, "magnetic_order": "none"}, "notes_on_the_results": {"notes": ["The rest of the states lies in shells that aren't named, such as most elements' outer s, or in no orbital, as between the atoms. At the conduction-band bottom it is so large that the named shells are a poor description. Most metals' empty p shells aren't projected on, so their neighbours' counts and shares take in part of that weight.", "The remaining notes are on the crystal's structure and ground state.", "In r²SCAN, a gap as narrow as this crystal's is often half the real one, or less."]}, "run_times": {"this_property": ["Our DFT code, r²SCAN single point with density of states, 2 runs (5 atoms, 294 k-points, 2,028-point k-mesh for the density of states): 13 to 18 s each on 4 vCPUs (AMD EPYC).", "Of these, the runs added for the analysis of the shells (methods run: r²SCAN) used 52 vCPU-seconds.", "Of these, the runs added for the analysis of the band edges (methods run: r²SCAN) used 72 vCPU-seconds.", "A calculation may also rest on runs that weren't added for it."]}}